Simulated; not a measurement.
{"formula": "CaZn2Si2O7·H2O", "space_group": "Aea2", "property": "effective masses", "method": {"name": "r²SCAN without spin–orbit coupling or phonons, as the bare bands' conductivity masses, averaged over each edge's carriers at 300 K", "program": "The DFT code and BoltzTraP2 26.3.1", "known_error": "We have no test on bands as narrow as its holes', whose masses depend strongly on the functional, and whose real carriers often hop as small polarons, while in our tests the electrons' masses of 12 semiconductors were 8% off HSE06's."}, "notes": ["A carrier's mass is the harmonic mean over directions.", "The distance to the next band is the least at one k-point, among the states within 0.1 eV of the edge.", "The remaining notes are on the crystal's structure and ground state.", "The gap in r²SCAN is typically 20 to 30% too narrow, by our tests."], "values": {"electron_mass_mₑ": 0.46, "electron_masses_by_direction_mₑ": {"along c": 0.45, "along a": 0.46, "along b": 0.46}, "electron_density_of_states_mass_mₑ": 0.45, "effective_density_of_conduction_states_at_300_K_per_cm3": 7.6e+18, "conduction_bottom_at": "Γ", "distance_to_the_next_conduction_band_eV": 0.87, "hole_mass_mₑ": 4.9, "hole_masses_by_direction_mₑ": {"along c": 3.9, "along b": 4.4, "along a": 7.4}, "hole_density_of_states_mass_mₑ": 5.9, "effective_density_of_valence_states_at_300_K_per_cm3": 3.6e+20, "valence_top_at": "Γ", "distance_to_the_next_valence_band_eV": 0.0}, "structure": {"cell": {"a": 12.492, "b": 6.292, "c": 8.537}, "sites": [["Ca", "4a", 0, 0, 0], ["Zn", "8b", 0.2472, 0.2421, 0.3824], ["H", "8b", 0.0469, 0.421, 0.8392], ["Si", "8b", 0.1183, 0.0038, 0.6227], ["O", "4a", 0, 0, 0.2684], ["O", "4a", 0, 0, 0.7133], ["O", "8b", 0.122, 0.3014, 0.0042], ["O", "8b", 0.128, 0.2243, 0.5272], ["O", "8b", 0.2069, 0.4936, 0.2628]], "relaxed_in": "r²SCAN", "starting_structure": "a measured one from the Crystallography Open Database"}, "ground_state": {"method": "r²SCAN", "program": "dft", "energy_above_hull_meV_per_atom": 2, "magnetic_order": "none"}, "run_times": {"this_property": ["r²SCAN single point with band energies, 5 runs (30 atoms, 30 k-points): from 18 s (bands at 40 k-points) to 86 s (bands at 320 k-points) on 16 vCPUs (AMD EPYC), summing to 4.7 min.", "r²SCAN single point with band energies (30 atoms, 30 k-points, bands at 9 k-points): 24 s on 4 vCPUs (AMD EPYC).", "BoltzTraP2, band interpolation and Boltzmann transport (30 atoms, 8 bands, 353 irreducible k-points): 18 s on 4 vCPUs (AMD EPYC).", "Together these used 77 vCPU-minutes."]}}